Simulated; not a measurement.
{"series": "recombinative desorption, as a guest atom changes (reaction: CH₃* + H* → CH₄(g); crystal: GaN; face: (10-10); cover of the other sites: none; at two bonded surface atoms (Ga–CH₃ and N–H))", "what_changes": "a guest atom", "about": "These values are gathered from the members' own records, and the series may have further members that aren't given here. A pair of members is compared in the methods that have both. The methods disagree on it if two put it in opposite orders, each by more than any stated margin, and it's otherwise too close to tell if one is within that margin. Signs are counted likewise. A percentage is null where the mean size is within the margin. Agreement between methods doesn't show that they're right.", "quantities": [{"quantity": "the barrier from the lowest earlier minimum on the surface to the saddle, in eV", "methods_and_checks": ["Plane-wave PAW DFT on slabs in the DFT code, with no zero-point terms. A learned potential proposed the structures, r²SCAN+rVV10 converged them, and any other method is a single point on those. This sort of step missed our check against measurements. Against 6 measured barriers to the desorption of H₂ from Si, Ge and diamond, and of HCl and HBr from Ge, with zero-point terms added and the lowest of our mechanisms for each, r²SCAN+rVV10 was off by 0.33 eV on average (15% of their mean size), and too high in 4. On the same structures the error was 0.34 eV (15%) in HSE06-D3(BJ), 0.43 eV (19%) in rev-vdW-DF2, 0.49 eV (21%) in RPBE. Of 8 differences over 0.3 eV between those cases, r²SCAN+rVV10 had the right sign in 8, and was off by 0.63 eV (39%) on average. Most of the references rest on desorption peaks with an assumed prefactor, and are uncertain by about 15%. The largest misses, on diamond, are each for one mechanism. RPBE has no dispersion term, so can put a state that dispersion binds, as it does a large adsorbed molecule, far too high. The methods' agreement is therefore also counted without it."], "members": [{"member": "none", "r²SCAN+rVV10": 2.39, "HSE06-D3(BJ)": 2.45, "rev-vdW-DF2": 2.33, "RPBE": 2.36, "ωB97M-V": 2.61}, {"member": "with one Al atom in the nearest like top site that isn't bonded to the site", "r²SCAN+rVV10": 2.4, "HSE06-D3(BJ)": 2.46, "rev-vdW-DF2": 2.34, "RPBE": 2.36, "ωB97M-V": 2.61}, {"member": "with one In atom in the nearest like top site that isn't bonded to the site", "r²SCAN+rVV10": 2.4, "HSE06-D3(BJ)": 2.46, "rev-vdW-DF2": 2.33, "RPBE": 2.36, "ωB97M-V": 2.62}, {"member": "with one Mg atom in the nearest like top site that isn't bonded to the site", "r²SCAN+rVV10": 2.27, "HSE06-D3(BJ)": 2.32, "rev-vdW-DF2": 2.23, "RPBE": 2.25}, {"member": "with one Sc atom in the nearest like top site that isn't bonded to the site", "r²SCAN+rVV10": 2.44, "HSE06-D3(BJ)": 2.49, "rev-vdW-DF2": 2.37, "RPBE": 2.38, "ωB97M-V": 2.65}, {"member": "with one Si atom in the nearest like top site that isn't bonded to the site", "r²SCAN+rVV10": 2.38, "HSE06-D3(BJ)": 2.44, "rev-vdW-DF2": 2.33, "RPBE": 2.35, "ωB97M-V": 2.6}], "agreement": {"margin": 0.03, "all methods but RPBE": {"on_each_member's_sign": {"agree": 6, "disagree": 0}, "on_each_pair's_order": {"agree": 7, "disagree": 0, "too_close_to_tell": 8}}, "all methods": {"on_each_member's_sign": {"agree": 6, "disagree": 0}, "on_each_pair's_order": {"agree": 5, "disagree": 0, "too_close_to_tell": 10}}, "HSE06-D3(BJ) against r²SCAN+rVV10": {"on_each_member's_sign": {"agree": 6, "disagree": 0}, "on_each_pair's_order": {"agree": 7, "disagree": 0, "too_close_to_tell": 8}, "mean_difference": 0.0567, "mean_absolute_difference_as_percent_of_the_mean_size": 2.4, "mean_absolute_difference_in_changes_between_members_as_percent_of_their_mean_size": 8.7}, "rev-vdW-DF2 against r²SCAN+rVV10": {"on_each_member's_sign": {"agree": 6, "disagree": 0}, "on_each_pair's_order": {"agree": 8, "disagree": 0, "too_close_to_tell": 7}, "mean_difference": -0.0583, "mean_absolute_difference_as_percent_of_the_mean_size": 2.5, "mean_absolute_difference_in_changes_between_members_as_percent_of_their_mean_size": 22.8}, "ωB97M-V against r²SCAN+rVV10": {"on_each_member's_sign": {"agree": 5, "disagree": 0}, "on_each_pair's_order": {"agree": 3, "disagree": 0, "too_close_to_tell": 7}, "mean_difference": 0.216, "mean_absolute_difference_as_percent_of_the_mean_size": 9.0, "mean_absolute_difference_in_changes_between_members_as_percent_of_their_mean_size": null}, "RPBE against r²SCAN+rVV10": {"on_each_member's_sign": {"agree": 6, "disagree": 0}, "on_each_pair's_order": {"agree": 5, "disagree": 0, "too_close_to_tell": 10}, "mean_difference": -0.0367, "mean_absolute_difference_as_percent_of_the_mean_size": 1.5, "mean_absolute_difference_in_changes_between_members_as_percent_of_their_mean_size": 26.1}}}, {"quantity": "the largest rise on the whole way from the reactants to the products, any desorption included, in eV", "methods_and_checks": ["Plane-wave PAW DFT on slabs in the DFT code, with no zero-point terms. A learned potential proposed the structures, r²SCAN+rVV10 converged them, and any other method is a single point on those. This sort of step missed our check against measurements. Against 6 measured barriers to the desorption of H₂ from Si, Ge and diamond, and of HCl and HBr from Ge, with zero-point terms added and the lowest of our mechanisms for each, r²SCAN+rVV10 was off by 0.33 eV on average (15% of their mean size), and too high in 4. On the same structures the error was 0.34 eV (15%) in HSE06-D3(BJ), 0.43 eV (19%) in rev-vdW-DF2, 0.49 eV (21%) in RPBE. Of 8 differences over 0.3 eV between those cases, r²SCAN+rVV10 had the right sign in 8, and was off by 0.63 eV (39%) on average. Most of the references rest on desorption peaks with an assumed prefactor, and are uncertain by about 15%. The largest misses, on diamond, are each for one mechanism. RPBE has no dispersion term, so can put a state that dispersion binds, as it does a large adsorbed molecule, far too high. The methods' agreement is therefore also counted without it."], "members": [{"member": "none", "r²SCAN+rVV10": 2.39, "HSE06-D3(BJ)": 2.45, "rev-vdW-DF2": 2.33, "RPBE": 2.36, "ωB97M-V": 2.61}, {"member": "with one Al atom in the nearest like top site that isn't bonded to the site", "r²SCAN+rVV10": 2.4, "HSE06-D3(BJ)": 2.46, "rev-vdW-DF2": 2.34, "RPBE": 2.36, "ωB97M-V": 2.61}, {"member": "with one In atom in the nearest like top site that isn't bonded to the site", "r²SCAN+rVV10": 2.4, "HSE06-D3(BJ)": 2.46, "rev-vdW-DF2": 2.33, "RPBE": 2.36, "ωB97M-V": 2.62}, {"member": "with one Mg atom in the nearest like top site that isn't bonded to the site", "r²SCAN+rVV10": 2.27, "HSE06-D3(BJ)": 2.32, "rev-vdW-DF2": 2.23, "RPBE": 2.25}, {"member": "with one Sc atom in the nearest like top site that isn't bonded to the site", "r²SCAN+rVV10": 2.44, "HSE06-D3(BJ)": 2.49, "rev-vdW-DF2": 2.37, "RPBE": 2.38, "ωB97M-V": 2.65}, {"member": "with one Si atom in the nearest like top site that isn't bonded to the site", "r²SCAN+rVV10": 2.38, "HSE06-D3(BJ)": 2.44, "rev-vdW-DF2": 2.33, "RPBE": 2.35, "ωB97M-V": 2.6}], "agreement": {"margin": 0.03, "all methods but RPBE": {"on_each_member's_sign": {"agree": 6, "disagree": 0}, "on_each_pair's_order": {"agree": 7, "disagree": 0, "too_close_to_tell": 8}}, "all methods": {"on_each_member's_sign": {"agree": 6, "disagree": 0}, "on_each_pair's_order": {"agree": 5, "disagree": 0, "too_close_to_tell": 10}}, "HSE06-D3(BJ) against r²SCAN+rVV10": {"on_each_member's_sign": {"agree": 6, "disagree": 0}, "on_each_pair's_order": {"agree": 7, "disagree": 0, "too_close_to_tell": 8}, "mean_difference": 0.0567, "mean_absolute_difference_as_percent_of_the_mean_size": 2.4, "mean_absolute_difference_in_changes_between_members_as_percent_of_their_mean_size": 8.7}, "rev-vdW-DF2 against r²SCAN+rVV10": {"on_each_member's_sign": {"agree": 6, "disagree": 0}, "on_each_pair's_order": {"agree": 8, "disagree": 0, "too_close_to_tell": 7}, "mean_difference": -0.0583, "mean_absolute_difference_as_percent_of_the_mean_size": 2.5, "mean_absolute_difference_in_changes_between_members_as_percent_of_their_mean_size": 22.8}, "ωB97M-V against r²SCAN+rVV10": {"on_each_member's_sign": {"agree": 5, "disagree": 0}, "on_each_pair's_order": {"agree": 3, "disagree": 0, "too_close_to_tell": 7}, "mean_difference": 0.216, "mean_absolute_difference_as_percent_of_the_mean_size": 9.0, "mean_absolute_difference_in_changes_between_members_as_percent_of_their_mean_size": null}, "RPBE against r²SCAN+rVV10": {"on_each_member's_sign": {"agree": 6, "disagree": 0}, "on_each_pair's_order": {"agree": 5, "disagree": 0, "too_close_to_tell": 10}, "mean_difference": -0.0367, "mean_absolute_difference_as_percent_of_the_mean_size": 1.5, "mean_absolute_difference_in_changes_between_members_as_percent_of_their_mean_size": 26.1}}}, {"quantity": "the reaction energy, in eV", "methods_and_checks": ["Plane-wave PAW DFT on slabs in the DFT code, with no zero-point terms. A learned potential proposed the structures, r²SCAN+rVV10 converged them, and any other method is a single point on those. This sort of step missed our check against measurements. Against 6 measured barriers to the desorption of H₂ from Si, Ge and diamond, and of HCl and HBr from Ge, with zero-point terms added and the lowest of our mechanisms for each, r²SCAN+rVV10 was off by 0.33 eV on average (15% of their mean size), and too high in 4. On the same structures the error was 0.34 eV (15%) in HSE06-D3(BJ), 0.43 eV (19%) in rev-vdW-DF2, 0.49 eV (21%) in RPBE. Of 8 differences over 0.3 eV between those cases, r²SCAN+rVV10 had the right sign in 8, and was off by 0.63 eV (39%) on average. Most of the references rest on desorption peaks with an assumed prefactor, and are uncertain by about 15%. The largest misses, on diamond, are each for one mechanism. RPBE has no dispersion term, so can put a state that dispersion binds, as it does a large adsorbed molecule, far too high. The methods' agreement is therefore also counted without it."], "members": [{"member": "none", "r²SCAN+rVV10": 1.66, "HSE06-D3(BJ)": 1.75, "rev-vdW-DF2": 1.5, "RPBE": 1.11, "ωB97M-V": 1.75}, {"member": "with one Al atom in the nearest like top site that isn't bonded to the site", "r²SCAN+rVV10": 1.66, "HSE06-D3(BJ)": 1.75, "rev-vdW-DF2": 1.5, "RPBE": 1.11, "ωB97M-V": 1.75}, {"member": "with one In atom in the nearest like top site that isn't bonded to the site", "r²SCAN+rVV10": 1.65, "HSE06-D3(BJ)": 1.74, "rev-vdW-DF2": 1.48, "RPBE": 1.08, "ωB97M-V": 1.75}, {"member": "with one Mg atom in the nearest like top site that isn't bonded to the site", "r²SCAN+rVV10": 1.48, "HSE06-D3(BJ)": 1.56, "rev-vdW-DF2": 1.33, "RPBE": 0.95}, {"member": "with one Sc atom in the nearest like top site that isn't bonded to the site", "r²SCAN+rVV10": 1.68, "HSE06-D3(BJ)": 1.77, "rev-vdW-DF2": 1.51, "RPBE": 1.1, "ωB97M-V": 1.78}, {"member": "with one Si atom in the nearest like top site that isn't bonded to the site", "r²SCAN+rVV10": 1.67, "HSE06-D3(BJ)": 1.76, "rev-vdW-DF2": 1.51, "RPBE": 1.11, "ωB97M-V": 1.75}], "agreement": {"margin": 0.03, "all methods but RPBE": {"on_each_member's_sign": {"agree": 6, "disagree": 0}, "on_each_pair's_order": {"agree": 5, "disagree": 0, "too_close_to_tell": 10}}, "all methods": {"on_each_member's_sign": {"agree": 6, "disagree": 0}, "on_each_pair's_order": {"agree": 5, "disagree": 0, "too_close_to_tell": 10}}, "HSE06-D3(BJ) against r²SCAN+rVV10": {"on_each_member's_sign": {"agree": 6, "disagree": 0}, "on_each_pair's_order": {"agree": 5, "disagree": 0, "too_close_to_tell": 10}, "mean_difference": 0.0883, "mean_absolute_difference_as_percent_of_the_mean_size": 5.4, "mean_absolute_difference_in_changes_between_members_as_percent_of_their_mean_size": 4.7}, "rev-vdW-DF2 against r²SCAN+rVV10": {"on_each_member's_sign": {"agree": 6, "disagree": 0}, "on_each_pair's_order": {"agree": 5, "disagree": 0, "too_close_to_tell": 10}, "mean_difference": -0.162, "mean_absolute_difference_as_percent_of_the_mean_size": 9.9, "mean_absolute_difference_in_changes_between_members_as_percent_of_their_mean_size": 12.3}, "ωB97M-V against r²SCAN+rVV10": {"on_each_member's_sign": {"agree": 5, "disagree": 0}, "on_each_pair's_order": {"agree": 0, "disagree": 0, "too_close_to_tell": 10}, "mean_difference": 0.092, "mean_absolute_difference_as_percent_of_the_mean_size": 5.5, "mean_absolute_difference_in_changes_between_members_as_percent_of_their_mean_size": null}, "RPBE against r²SCAN+rVV10": {"on_each_member's_sign": {"agree": 6, "disagree": 0}, "on_each_pair's_order": {"agree": 5, "disagree": 0, "too_close_to_tell": 10}, "mean_difference": -0.557, "mean_absolute_difference_as_percent_of_the_mean_size": 34.1, "mean_absolute_difference_in_changes_between_members_as_percent_of_their_mean_size": 30.2}}}]}